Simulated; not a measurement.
{"material": "amorphous Si₁O₀.₄₄N₁.₀₄ on Si₃Ge", "family": "amorphous insulators on silicon, germanium and other cubic channels", "design": {"channel": "Si3Ge", "host": "Si", "guest": null, "share": 0.1, "nitrogen": 0.7}, "what": "one periodic stack of amorphous Si₁O₀.₄₄N₁.₀₄ and Si₃Ge(001), with two interfaces", "formula": "Ge24N70O31Si124", "method": "A stack is periodic, with two abrupt interfaces on Si₃Ge(001), and has no native oxide, interlayer, hydrogen or fixed charge. The insulator has just enough extra anions to take the electrons of the faces' cut bonds. The channel is an unstrained, ordered cell of eight atoms, and not a random alloy. The insulator was melted and quenched between the faces by the learned potential PET-MAD, with every mass set to 25 u, under restraints that keep the channel whole, its back bonds free of anions, the anions apart and the film unpolarised. Then r²SCAN relaxed it for up to about eight steps at one k-point, with the channel's inner planes held, and lined up the two sides by the potentials at their atoms. The insulator's edges are medians over 5 cells of the glass alone, which PET-MAD quenched and r²SCAN relaxed. They are from PBE0 with 1/ε∞ of exact exchange, in one snapshot of PET-MAD's zero-point and 300 K vibrations. The channel's edges are HSE06's at r²SCAN's lattice, with the valence edge raised as spin–orbit coupling raises r²SCAN's. The code is our DFT code, but for the channel's lattice and spin–orbit shift and the glass's ε∞, which are VASP's.", "check_against_measurements": {"summary": "This method failed its check, against internal photoemission from one group on 12 channels and photoemission from seven groups on silicon. Between channels, a change in the insulator's conduction edge over the channel's valence edge was 0.68 eV off (root mean square), where 0.5 was allowed and predicting no change gives 0.70. A change of insulator was 0.69 eV off for electrons, against 0.64, and 0.87 for holes, against 0.92. Without silica, both were about twice as far off as predicting no change. Against internal photoemission, the conduction edges of insulators other than silica lay 0.5 eV too low on silicon, on average, and 0.5 eV too high on germanium. Barriers for holes were 0.7 eV too high on average, and Al₂O₃'s and HfO₂'s on silicon 0.9 to 2.3 eV too high. Nine of the alloy channels weren't compared, SiGe among them. The channel's gap, which the barrier for electrons subtracts, is unchecked, as are the density, the permittivity and the bonds.", "properties": {}}, "caveats": ["The potential feels no long-range field, and it sets where the ions near the interface end up, and so the interface's dipole. Melting eight pairs again in r²SCAN moved their mean barriers by up to 0.7 eV, and the standard errors leave that out.", "A stack has a gap if r²SCAN gives it over 0.3 eV at its one k-point. The others are averaged in, and the mean is unsound if they are the majority.", "By our own rule, a cell is partly crystallised if its cations' strongest Bragg peak is over half a perfect crystal's. Glassy ones have 0.15 to 0.4 of it, and some lie between.", "The hybrid's gaps of these glasses can miss those of real films by about 2 eV either way. Silica's is 9.9 eV against a measured 8.9 (Afanas'ev and Stesmans, 2000)."], "against_photoemission": "This very pair wasn't compared. In the check's Si₀.₅₇Hf₀.₄₃O₁.₂₆N₀.₄₉ on Si, the insulator's conduction edge over the channel's valence edge is 0.38 eV above one group's measured value, and the barrier for holes is 0.60 eV above one group's measured value. Nitrogen moves the valence edge, and this design may miss by another amount.", "this_stack": {"electron_barrier_ev": 2.665, "hole_barrier_ev": 2.208, "r2scan_gap_at_one_k_point_ev": 0.824}, "mean_of_all_stacks": {"electron_barrier_ev": null, "hole_barrier_ev": null, "percent_with_a_gap": 30.0}, "partly_crystallised": false, "strongest_bragg_peak_of_the_cations": 0.208, "mean_atom_of_the_channel_faces": {"bonds_to_insulator_anions": 1.938, "bonds_to_insulator_cations": 0.438, "bonds_along_the_face": 0.0, "share_with_under_four_bonds": 0.125}, "largest_force_left_ev_angstrom": 0.731, "quench_ps": 13.8, "structure_from_learned_potential": {"lattice_angstrom": [[10.99, 0.0, 0.0], [0.0, 10.99, 0.0], [0.0, 0.0, 31.338]], "sites_fractional": [["Si", 0.9958, 0.9941, 0.4444], ["Si", 0.2745, 0.2808, 0.447], ["Si", 0.017, 0.5115, 0.4304], ["Si", 0.2166, 0.7064, 0.4385], ["Si", 0.5494, 0.0024, 0.4497], ["Si", 0.7358, 0.2193, 0.432], ["Si", 0.4603, 0.5151, 0.444], ["Si", 0.7851, 0.79, 0.4397], ["Ge", 0.136, 0.368, 0.3933], ["Si", 0.3912, 0.1293, 0.407], ["Ge", 0.1263, 0.8734, 0.3995], ["Si", 0.3632, 0.6247, 0.3909], ["Ge", 0.624, 0.4111, 0.4048], ["Si", 0.8892, 0.1242, 0.3939], ["Ge", 0.6306, 0.8726, 0.3955], ["Si", 0.8834, 0.6431, 0.3946], ["Si", 0.0037, 0.2518, 0.3501], ["Ge", 0.2599, 0.0072, 0.3566], ["Si", 0.0063, 0.7576, 0.3498], ["Ge", 0.2489, 0.4974, 0.3471], ["Si", 0.5075, 0.2489, 0.3572], ["Ge", 0.754, 0.0024, 0.3501], ["Si", 0.4987, 0.75, 0.3518], ["Ge", 0.7555, 0.512, 0.3522], ["Si", 0.1236, 0.1264, 0.3069], ["Si", 0.3764, 0.3736, 0.3069], ["Si", 0.1236, 0.6264, 0.3069], ["Si", 0.3764, 0.8736, 0.3069], ["Si", 0.6236, 0.1264, 0.3069], ["Si", 0.8764, 0.3736, 0.3069], ["Si", 0.6236, 0.6264, 0.3069], ["Si", 0.8764, 0.8736, 0.3069], ["Si", 0.9986, 0.0014, 0.264], ["Si", 0.2514, 0.2486, 0.264], ["Si", 0.9986, 0.5014, 0.264], ["Si", 0.2514, 0.7486, 0.264], ["Si", 0.4986, 0.0014, 0.264], ["Si", 0.7514, 0.2486, 0.264], ["Si", 0.4986, 0.5014, 0.264], ["Si", 0.7514, 0.7486, 0.264], ["Ge", 0.1236, 0.3736, 0.2202], ["Si", 0.3764, 0.1264, 0.2202], ["Ge", 0.1236, 0.8736, 0.2202], ["Si", 0.3764, 0.6264, 0.2202], ["Ge", 0.6236, 0.3736, 0.2202], ["Si", 0.8764, 0.1264, 0.2202], ["Ge", 0.6236, 0.8736, 0.2202], ["Si", 0.8764, 0.6264, 0.2202], ["Si", 0.9986, 0.2486, 0.1753], ["Ge", 0.2514, 0.0014, 0.1753], ["Si", 0.9986, 0.7486, 0.1753], ["Ge", 0.2514, 0.5014, 0.1753], ["Si", 0.4986, 0.2486, 0.1753], ["Ge", 0.7514, 0.0014, 0.1753], ["Si", 0.4986, 0.7486, 0.1753], ["Ge", 0.7514, 0.5014, 0.1753], ["Si", 0.1236, 0.1264, 0.1315], ["Si", 0.3764, 0.3736, 0.1315], ["Si", 0.1236, 0.6264, 0.1315], ["Si", 0.3764, 0.8736, 0.1315], ["Si", 0.6236, 0.1264, 0.1315], ["Si", 0.8764, 0.3736, 0.1315], ["Si", 0.6236, 0.6264, 0.1315], ["Si", 0.8764, 0.8736, 0.1315], ["Si", 0.9927, 0.0053, 0.0869], ["Si", 0.2469, 0.2464, 0.0905], ["Si", 0.9983, 0.5073, 0.0873], ["Si", 0.2473, 0.7528, 0.0827], ["Si", 0.4992, 0.9912, 0.087], ["Si", 0.7547, 0.2449, 0.0915], ["Si", 0.4828, 0.5183, 0.0911], ["Si", 0.7545, 0.7477, 0.0851], ["Ge", 0.1096, 0.3614, 0.0467], ["Si", 0.3649, 0.1173, 0.0485], ["Ge", 0.1095, 0.8814, 0.0387], ["Si", 0.3632, 0.6173, 0.0349], ["Ge", 0.6284, 0.3926, 0.0617], ["Si", 0.8608, 0.1214, 0.042], ["Ge", 0.6008, 0.8435, 0.0396], ["Si", 0.8984, 0.6421, 0.0385], ["Si", 0.9487, 0.2808, 0.0009], ["Ge", 0.2175, 0.0345, 0.9954], ["Si", 0.0481, 0.7536, 0.977], ["Ge", 0.2706, 0.4343, 0.9994], ["Si", 0.5005, 0.2656, 0.0244], ["Ge", 0.7372, 0.9717, 0.9997], ["Si", 0.5144, 0.674, 0.982], ["Ge", 0.751, 0.5029, 0.0114], ["Si", 0.6599, 0.081, 0.5142], ["N", 0.7717, 0.7882, 0.7532], ["Si", 0.2371, 0.1037, 0.7591], ["Si", 0.4975, 0.9835, 0.7375], ["N", 0.4462, 0.1489, 0.9358], ["Si", 0.0855, 0.7558, 0.8741], ["Si", 0.3453, 0.585, 0.5965], ["N", 0.4985, 0.9477, 0.6856], ["Si", 0.6983, 0.5878, 0.5571], ["Si", 0.5931, 0.8678, 0.6534], ["N", 0.427, 0.3594, 0.9902], ["Si", 0.7283, 0.6474, 0.7769], ["Si", 0.3974, 0.679, 0.8811], ["N", 0.0289, 0.1658, 0.5682], ["Si", 0.4739, 0.7521, 0.7976], ["N", 0.6864, 0.8986, 0.8302], ["O", 0.5616, 0.159, 0.5419], ["N", 0.3484, 0.0438, 0.7289], ["N", 0.7742, 0.5617, 0.5094], ["N", 0.9414, 0.8314, 0.5435], ["Si", 0.3103, 0.9492, 0.6839], ["O", 0.3105, 0.8074, 0.7011], ["O", 0.2283, 0.5069, 0.6127], ["N", 0.0904, 0.0411, 0.7592], ["Si", 0.9101, 0.9519, 0.5154], ["N", 0.7402, 0.3617, 0.4512], ["Si", 0.4249, 0.187, 0.5608], ["N", 0.8047, 0.0685, 0.5351], ["Si", 0.1409, 0.2114, 0.9435], ["Si", 0.9905, 0.7183, 0.5692], ["O", 0.936, 0.9095, 0.7056], ["N", 0.6532, 0.7283, 0.5395], ["N", 0.244, 0.7384, 0.8879], ["N", 0.3071, 0.9529, 0.6269], ["Si", 0.564, 0.8524, 0.5476], ["N", 0.2183, 0.1387, 0.9002], ["N", 0.1981, 0.2094, 0.4832], ["O", 0.6152, 0.4677, 0.5506], ["N", 0.6107, 0.3462, 0.8426], ["N", 0.7368, 0.7484, 0.9068], ["Si", 0.1514, 0.354, 0.7792], ["Si", 0.6714, 0.7633, 0.8568], ["Si", 0.2811, 0.7774, 0.942], ["Si", 0.6779, 0.1776, 0.7335], ["N", 0.0372, 0.5778, 0.554], ["N", 0.0052, 0.7903, 0.9239], ["Si", 0.1419, 0.1332, 0.5245], ["O", 0.4426, 0.365, 0.9023], ["Si", 0.0218, 0.979, 0.8067], ["Si", 0.3427, 0.0427, 0.9161], ["N", 0.6491, 0.5925, 0.9732], ["Si", 0.6724, 0.6716, 0.4875], ["Si", 0.1165, 0.462, 0.5832], ["Si", 0.8759, 0.1941, 0.5583], ["O", 0.3396, 0.6912, 0.7906], ["Si", 0.169, 0.1532, 0.8491], ["N", 0.8703, 0.9931, 0.7995], ["N", 0.5679, 0.6547, 0.7674], ["O", 0.7387, 0.8696, 0.6657], ["O", 0.1885, 0.1802, 0.6338], ["Si", 0.5231, 0.2298, 0.6528], ["N", 0.394, 0.537, 0.8513], ["O", 0.9016, 0.445, 0.8234], ["N", 0.8387, 0.3799, 0.6774], ["O", 0.1493, 0.2821, 0.827], ["N", 0.1226, 0.5981, 0.461], ["N", 0.3614, 0.4103, 0.4692], ["Si", 0.7737, 0.5076, 0.7024], ["Si", 0.4076, 0.0031, 0.826], ["Si", 0.7217, 0.2667, 0.8728], ["N", 0.8416, 0.3846, 0.9835], ["Si", 0.7454, 0.2844, 0.6451], ["Si", 0.5908, 0.5869, 0.6453], ["N", 0.8531, 0.9807, 0.8939], ["N", 0.989, 0.1648, 0.6795], ["N", 0.4773, 0.5231, 0.6157], ["O", 0.2989, 0.755, 0.4778], ["O", 0.4404, 0.4436, 0.7588], ["Si", 0.3867, 0.2962, 0.9418], ["N", 0.5443, 0.7229, 0.6651], ["N", 0.2827, 0.1114, 0.5556], ["O", 0.0431, 0.3676, 0.6146], ["O", 0.837, 0.2224, 0.6092], ["Si", 0.5133, 0.4476, 0.869], ["N", 0.5496, 0.2361, 0.7609], ["N", 0.6921, 0.2581, 0.9249], ["Si", 0.9261, 0.2766, 0.7118], ["N", 0.3352, 0.7191, 0.6219], ["N", 0.0107, 0.3512, 0.7515], ["Si", 0.4147, 0.3019, 0.7402], ["N", 0.5127, 0.7466, 0.8511], ["O", 0.0471, 0.079, 0.8436], ["Si", 0.8262, 0.807, 0.7026], ["Si", 0.7109, 0.5973, 0.9222], ["Si", 0.5796, 0.2184, 0.8136], ["N", 0.6529, 0.0268, 0.7513], ["N", 0.1717, 0.4127, 0.534], ["N", 0.7265, 0.5951, 0.612], ["N", 0.1902, 0.4949, 0.788], ["N", 0.8336, 0.651, 0.6879], ["N", 0.0385, 0.0317, 0.4969], ["Si", 0.8545, 0.3459, 0.9285], ["Si", 0.8733, 0.3919, 0.7764], ["N", 0.9682, 0.4413, 0.4768], ["Si", 0.3122, 0.5521, 0.8054], ["Si", 0.7437, 0.923, 0.7789], ["N", 0.9805, 0.71, 0.6214], ["Si", 0.8541, 0.6515, 0.6354], ["N", 0.2659, 0.2598, 0.7555], ["Si", 0.3876, 0.711, 0.6738], ["N", 0.5167, 0.6314, 0.4777], ["Si", 0.3959, 0.6954, 0.5108], ["O", 0.5966, 0.5461, 0.8934], ["O", 0.387, 0.5882, 0.7026], ["O", 0.843, 0.8703, 0.9746], ["Si", 0.5288, 0.4056, 0.5852], ["Si", 0.8555, 0.8543, 0.9222], ["N", 0.6608, 0.1886, 0.6792], ["Si", 0.3244, 0.4269, 0.5232], ["N", 0.8319, 0.5051, 0.9071], ["O", 0.7082, 0.148, 0.8381], ["O", 0.0065, 0.6356, 0.8589], ["N", 0.5504, 0.8922, 0.6009], ["N", 0.6506, 0.1233, 0.4607], ["O", 0.0693, 0.8528, 0.8327], ["N", 0.4574, 0.9068, 0.7867], ["N", 0.7595, 0.6494, 0.8304], ["N", 0.5867, 0.9466, 0.5035], ["O", 0.3862, 0.9623, 0.8746], ["O", 0.1595, 0.9799, 0.6836], ["Si", 0.603, 0.152, 0.9495], ["O", 0.2686, 0.0701, 0.8136], ["N", 0.2357, 0.3345, 0.9495], ["Si", 0.5091, 0.5524, 0.7299], ["O", 0.8327, 0.316, 0.5316], ["O", 0.4776, 0.1307, 0.8324], ["N", 0.8697, 0.9074, 0.4626], ["N", 0.7892, 0.5134, 0.7561], ["O", 0.8658, 0.2896, 0.8781], ["O", 0.6071, 0.1893, 0.0001], ["O", 0.4338, 0.291, 0.6892], ["N", 0.8084, 0.2537, 0.7511], ["N", 0.1927, 0.7046, 0.9779], ["N", 0.4122, 0.814, 0.5451], ["Si", 0.0492, 0.2173, 0.6227], ["Si", 0.0794, 0.5134, 0.5058], ["Si", 0.7921, 0.0029, 0.8482], ["N", 0.6118, 0.3237, 0.6203], ["Si", 0.2901, 0.0971, 0.6107], ["Si", 0.8777, 0.5606, 0.8555], ["O", 0.6551, 0.0147, 0.952], ["N", 0.9916, 0.2535, 0.9483], ["N", 0.4318, 0.1627, 0.616], ["N", 0.2956, 0.9355, 0.9521], ["Si", 0.0366, 0.0222, 0.7055], ["N", 0.3494, 0.5761, 0.5412], ["Si", 0.39, 0.8496, 0.5981], ["N", 0.4258, 0.7034, 0.9369], ["N", 0.6193, 0.5083, 0.6927], ["N", 0.4124, 0.3408, 0.5566], ["Si", 0.8226, 0.4194, 0.4931]]}, "structure_after_r2scan": {"lattice_angstrom": [[10.99, 0.0, 0.0], [0.0, 10.99, 0.0], [0.0, 0.0, 31.338]], "sites_fractional": [["Si", 0.9911, 0.9889, 0.4431], ["Si", 0.2721, 0.2754, 0.4458], ["Si", 0.0145, 0.5096, 0.429], ["Si", 0.2148, 0.7033, 0.4371], ["Si", 0.5449, 0.9981, 0.4484], ["Si", 0.7403, 0.2102, 0.433], ["Si", 0.4579, 0.5105, 0.4427], ["Si", 0.7814, 0.7838, 0.4389], ["Ge", 0.1335, 0.3646, 0.3933], ["Si", 0.3902, 0.1269, 0.4067], ["Ge", 0.1255, 0.8721, 0.3992], ["Si", 0.3605, 0.621, 0.3899], ["Ge", 0.6222, 0.4095, 0.4045], ["Si", 0.8898, 0.1201, 0.3927], ["Ge", 0.6271, 0.8676, 0.3952], ["Si", 0.8822, 0.6409, 0.3939], ["Si", 0.0022, 0.2507, 0.3493], ["Ge", 0.2595, 0.0065, 0.3558], ["Si", 0.0054, 0.7566, 0.3494], ["Ge", 0.2456, 0.4944, 0.3464], ["Si", 0.507, 0.2479, 0.3569], ["Ge", 0.7509, 0.9994, 0.3499], ["Si", 0.4961, 0.7468, 0.3508], ["Ge", 0.7537, 0.5101, 0.3519], ["Si", 0.1236, 0.1264, 0.3069], ["Si", 0.3764, 0.3736, 0.3069], ["Si", 0.1236, 0.6264, 0.3069], ["Si", 0.3764, 0.8736, 0.3069], ["Si", 0.6236, 0.1264, 0.3069], ["Si", 0.8764, 0.3736, 0.3069], ["Si", 0.6236, 0.6264, 0.3069], ["Si", 0.8764, 0.8736, 0.3069], ["Si", 0.9986, 0.0014, 0.264], ["Si", 0.2514, 0.2486, 0.264], ["Si", 0.9986, 0.5014, 0.264], ["Si", 0.2514, 0.7486, 0.264], ["Si", 0.4986, 0.0014, 0.264], ["Si", 0.7514, 0.2486, 0.264], ["Si", 0.4986, 0.5014, 0.264], ["Si", 0.7514, 0.7486, 0.264], ["Ge", 0.1236, 0.3736, 0.2202], ["Si", 0.3764, 0.1264, 0.2202], ["Ge", 0.1236, 0.8736, 0.2202], ["Si", 0.3764, 0.6264, 0.2202], ["Ge", 0.6236, 0.3736, 0.2202], ["Si", 0.8764, 0.1264, 0.2202], ["Ge", 0.6236, 0.8736, 0.2202], ["Si", 0.8764, 0.6264, 0.2202], ["Si", 0.9986, 0.2486, 0.1753], ["Ge", 0.2514, 0.0014, 0.1753], ["Si", 0.9986, 0.7486, 0.1753], ["Ge", 0.2514, 0.5014, 0.1753], ["Si", 0.4986, 0.2486, 0.1753], ["Ge", 0.7514, 0.0014, 0.1753], ["Si", 0.4986, 0.7486, 0.1753], ["Ge", 0.7514, 0.5014, 0.1753], ["Si", 0.1236, 0.1264, 0.1315], ["Si", 0.3764, 0.3736, 0.1315], ["Si", 0.1236, 0.6264, 0.1315], ["Si", 0.3764, 0.8736, 0.1315], ["Si", 0.6236, 0.1264, 0.1315], ["Si", 0.8764, 0.3736, 0.1315], ["Si", 0.6236, 0.6264, 0.1315], ["Si", 0.8764, 0.8736, 0.1315], ["Si", 0.998, 0.994, 0.0842], ["Si", 0.2451, 0.2474, 0.0905], ["Si", 0.9996, 0.5081, 0.0863], ["Si", 0.2606, 0.7422, 0.0849], ["Si", 0.4987, 0.9919, 0.0865], ["Si", 0.7598, 0.2393, 0.0915], ["Si", 0.4909, 0.5094, 0.0921], ["Si", 0.7508, 0.7487, 0.085], ["Ge", 0.1063, 0.3598, 0.0455], ["Si", 0.3673, 0.1227, 0.0486], ["Ge", 0.1473, 0.8726, 0.0371], ["Si", 0.3721, 0.604, 0.038], ["Ge", 0.6336, 0.3854, 0.0609], ["Si", 0.8692, 0.1192, 0.0406], ["Ge", 0.5983, 0.8423, 0.038], ["Si", 0.8908, 0.6416, 0.0374], ["Si", 0.9476, 0.2804, 0.9989], ["Ge", 0.2219, 0.044, 0.9953], ["Si", 0.9899, 0.7578, 0.9727], ["Ge", 0.276, 0.4234, 0.0006], ["Si", 0.5061, 0.2628, 0.0228], ["Ge", 0.7429, 0.9702, 0.0016], ["Si", 0.5045, 0.6731, 0.9835], ["Ge", 0.7454, 0.5008, 0.0099], ["Si", 0.6548, 0.0748, 0.5133], ["N", 0.7618, 0.7817, 0.752], ["Si", 0.2277, 0.0989, 0.7574], ["Si", 0.4875, 0.9764, 0.7364], ["N", 0.4463, 0.1414, 0.9349], ["Si", 0.0687, 0.7462, 0.8711], ["Si", 0.34, 0.5798, 0.5948], ["N", 0.4909, 0.9424, 0.6846], ["Si", 0.694, 0.5811, 0.5561], ["Si", 0.5857, 0.8623, 0.6526], ["N", 0.4348, 0.3575, 0.9876], ["Si", 0.7166, 0.6424, 0.7761], ["Si", 0.3809, 0.6762, 0.8833], ["N", 0.0233, 0.1604, 0.5671], ["Si", 0.4601, 0.7465, 0.7975], ["N", 0.6749, 0.8937, 0.8284], ["O", 0.5544, 0.1519, 0.5402], ["N", 0.339, 0.0375, 0.7275], ["N", 0.769, 0.5546, 0.5082], ["N", 0.94, 0.8275, 0.5424], ["Si", 0.3015, 0.9434, 0.6824], ["O", 0.302, 0.8018, 0.6994], ["O", 0.2243, 0.4997, 0.6109], ["N", 0.0809, 0.0361, 0.758], ["Si", 0.9062, 0.9471, 0.5144], ["N", 0.7388, 0.3547, 0.449], ["Si", 0.4185, 0.1819, 0.5596], ["N", 0.7998, 0.0628, 0.5337], ["Si", 0.1381, 0.2137, 0.9413], ["Si", 0.9847, 0.7132, 0.5685], ["O", 0.9269, 0.9044, 0.7048], ["N", 0.6499, 0.7226, 0.5385], ["N", 0.2232, 0.7337, 0.891], ["N", 0.2996, 0.9471, 0.6255], ["Si", 0.5604, 0.847, 0.5467], ["N", 0.2141, 0.1378, 0.8984], ["N", 0.1958, 0.2029, 0.4819], ["O", 0.6117, 0.4605, 0.5495], ["N", 0.6017, 0.3445, 0.8413], ["N", 0.718, 0.7484, 0.9063], ["Si", 0.1408, 0.3483, 0.7775], ["Si", 0.6551, 0.7599, 0.8559], ["Si", 0.2577, 0.788, 0.9436], ["Si", 0.6683, 0.172, 0.7324], ["N", 0.0334, 0.5736, 0.5529], ["N", 0.9808, 0.7755, 0.9172], ["Si", 0.1377, 0.128, 0.5229], ["O", 0.4297, 0.3522, 0.8979], ["Si", 0.0119, 0.9729, 0.8053], ["Si", 0.3386, 0.0419, 0.9144], ["N", 0.6401, 0.5918, 0.9726], ["Si", 0.669, 0.6662, 0.4866], ["Si", 0.1121, 0.456, 0.5816], ["Si", 0.8706, 0.1883, 0.5572], ["O", 0.3257, 0.686, 0.7908], ["Si", 0.1606, 0.1471, 0.8476], ["N", 0.8602, 0.9886, 0.798], ["N", 0.5558, 0.6502, 0.767], ["O", 0.7318, 0.8608, 0.6642], ["O", 0.1819, 0.1738, 0.6328], ["Si", 0.5156, 0.2237, 0.6516], ["N", 0.3788, 0.5349, 0.8525], ["O", 0.8841, 0.4372, 0.8223], ["N", 0.8292, 0.3745, 0.6759], ["O", 0.1353, 0.2738, 0.8246], ["N", 0.1202, 0.5948, 0.4596], ["N", 0.3573, 0.4066, 0.4675], ["Si", 0.7648, 0.5023, 0.7013], ["Si", 0.3985, 0.999, 0.8246], ["Si", 0.7127, 0.2639, 0.8716], ["N", 0.8377, 0.3825, 0.9818], ["Si", 0.7371, 0.2786, 0.6437], ["Si", 0.5836, 0.5822, 0.6441], ["N", 0.8385, 0.9815, 0.8918], ["N", 0.9804, 0.1597, 0.6779], ["N", 0.4723, 0.519, 0.6136], ["O", 0.2975, 0.7517, 0.4762], ["O", 0.431, 0.4387, 0.7574], ["Si", 0.388, 0.2899, 0.9408], ["N", 0.535, 0.718, 0.6636], ["N", 0.2767, 0.1066, 0.5545], ["O", 0.0382, 0.3621, 0.6131], ["O", 0.8283, 0.2167, 0.6076], ["Si", 0.5011, 0.4444, 0.8683], ["N", 0.5392, 0.231, 0.7596], ["N", 0.6849, 0.253, 0.9237], ["Si", 0.9168, 0.2722, 0.71], ["N", 0.3281, 0.714, 0.62], ["N", 0.0003, 0.3462, 0.75], ["Si", 0.4052, 0.2974, 0.7387], ["N", 0.4966, 0.7428, 0.8516], ["O", 0.0416, 0.0672, 0.8436], ["Si", 0.8187, 0.7994, 0.7016], ["Si", 0.6977, 0.5946, 0.9214], ["Si", 0.5694, 0.2164, 0.8123], ["N", 0.6431, 0.0211, 0.7498], ["N", 0.1674, 0.4078, 0.5322], ["N", 0.72, 0.5892, 0.6113], ["N", 0.1793, 0.4886, 0.787], ["N", 0.8278, 0.6445, 0.6869], ["N", 0.0332, 0.0281, 0.4953], ["Si", 0.848, 0.3441, 0.9272], ["Si", 0.8618, 0.3864, 0.7748], ["N", 0.9652, 0.4387, 0.4751], ["Si", 0.2977, 0.5479, 0.8063], ["Si", 0.7337, 0.9172, 0.7771], ["N", 0.9726, 0.7059, 0.6205], ["Si", 0.8479, 0.645, 0.6345], ["N", 0.2563, 0.2548, 0.7535], ["Si", 0.3785, 0.7053, 0.6722], ["N", 0.5136, 0.6272, 0.4765], ["Si", 0.3927, 0.6905, 0.5095], ["O", 0.5799, 0.5429, 0.8946], ["O", 0.3781, 0.5829, 0.7011], ["O", 0.8608, 0.8644, 0.9717], ["Si", 0.523, 0.4004, 0.5837], ["Si", 0.84, 0.8509, 0.9164], ["N", 0.6527, 0.1831, 0.6779], ["Si", 0.32, 0.4221, 0.5214], ["N", 0.8191, 0.5037, 0.9054], ["O", 0.6995, 0.1452, 0.8367], ["O", 0.9967, 0.6239, 0.8541], ["N", 0.5445, 0.8874, 0.5999], ["N", 0.6477, 0.1175, 0.4595], ["O", 0.0566, 0.8429, 0.8298], ["N", 0.4465, 0.9009, 0.7856], ["N", 0.7455, 0.6455, 0.8299], ["N", 0.5833, 0.94, 0.5018], ["O", 0.3755, 0.9583, 0.873], ["O", 0.1507, 0.9751, 0.6823], ["Si", 0.6036, 0.1424, 0.9489], ["O", 0.2601, 0.0665, 0.8119], ["N", 0.2374, 0.3298, 0.9498], ["Si", 0.4994, 0.5479, 0.7289], ["O", 0.8309, 0.31, 0.5297], ["O", 0.4694, 0.1261, 0.8312], ["N", 0.8671, 0.9009, 0.4615], ["N", 0.7781, 0.5088, 0.7551], ["O", 0.8569, 0.2863, 0.877], ["O", 0.6099, 0.1796, 0.9993], ["O", 0.4258, 0.2854, 0.6877], ["N", 0.798, 0.2494, 0.7495], ["N", 0.1435, 0.7577, 0.9837], ["N", 0.4089, 0.8093, 0.5438], ["Si", 0.0435, 0.212, 0.6213], ["Si", 0.0762, 0.5101, 0.5045], ["Si", 0.7789, 0.001, 0.8456], ["N", 0.6037, 0.3173, 0.6191], ["Si", 0.2834, 0.0913, 0.6094], ["Si", 0.8641, 0.555, 0.8535], ["O", 0.6622, 0.0065, 0.9524], ["N", 0.9893, 0.2561, 0.9459], ["N", 0.4246, 0.1574, 0.6146], ["N", 0.2908, 0.9407, 0.9516], ["Si", 0.0278, 0.0169, 0.7042], ["N", 0.3446, 0.5715, 0.5395], ["Si", 0.3844, 0.8446, 0.5967], ["N", 0.4008, 0.7017, 0.9401], ["N", 0.6103, 0.5047, 0.6918], ["N", 0.408, 0.3356, 0.5547], ["Si", 0.8207, 0.414, 0.4915]]}, "definitions": "The barrier for holes is the channel's valence edge less the insulator's, and that for electrons is the insulator's conduction edge less the channel's. By our own rule, the glass's valence edge passes over one filled level for every 20 anions, which in oxides usually puts it 0.2 to 0.7 eV under the highest, and with nitrogen can put it further. Its conduction edge passes over up to as many empty levels that are spread over fewer than ten atoms.", "notes_on_the_results": {"why_null": "Most of this design's stacks have no gap, so charge can cross their interfaces and pin the line-up. The mean barriers are left null, as are those of each stack with no gap."}, "run_times": ["r²SCAN and HSE06 on the channel's crystal in our DFT code (8 atoms): 120 s on 16 vCPUs (Intel Xeon).", "melt, quench and vibrations of the glass with PET-MAD, 6 runs (129 atoms): 2,822 to 3,154 s each on 4 vCPUs (AMD EPYC).", "r²SCAN relaxation of the glass in our DFT code, 5 runs (129 atoms): 83 to 142 s each on 16 vCPUs (AMD EPYC, Intel Xeon).", "levels of the glass in our DFT code, once with HSE06 and twice with dielectric-dependent PBE0, 5 runs (129 atoms): 141 to 441 s each on 16 vCPUs (AMD EPYC, Intel Xeon).", "r²SCAN relaxation of the glass in our DFT code, with no result: 363 s on 16 vCPUs (Intel Xeon).", "melt and quench of the insulator on the channel with PET-MAD, 10 runs (249 atoms): 1,221 to 1,538 s each on 16 vCPUs (AMD EPYC).", "r²SCAN relaxation of the stack in our DFT code, 10 runs (249 atoms): 135 to 434 s each on 16 vCPUs (AMD EPYC, Intel Xeon)."]}